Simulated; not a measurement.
{"formula": "Bi6MoO12", "space_group": "R-3", "property": "Seebeck coefficient against doping and temperature", "of": {"carriers": "electrons"}, "method": {"name": "Boltzmann equation at a constant relaxation time, on r²SCAN's bands with spin–orbit coupling", "program": "The DFT code and BoltzTraP2 26.3.1", "known_error": "In our only tests with gaps over 1 eV in r²SCAN, on three oxides and TiCoSb, whose gaps reach 2.2 eV, it fell short of all 14 measured coefficients, typically by a third."}, "notes": ["BoltzTraP2 interpolated the bands from 111 k-points that symmetry leaves distinct, and misses further points near the edges by about 1 meV.", "Each mass is that of one parabolic band with as many electrons and the same conductivity or Seebeck coefficient.", "The values without an axis are for grains of all orientations side by side.", "While one sign of carrier conducts, the coefficient depends on how the relaxation time changes with energy, and not on its length. The second set of values has scattering in proportion to the density of states, which in doped crystals missed measurements by more, nearly always falling short, and sometimes had the wrong sign.", "The highest power factor is sought among the dopings of 10¹⁷ to 10²¹ per cm³ that give the coefficient the carriers' own sign, and leave the Fermi level within 0.5 eV of the gap.", "Doping only moves the Fermi level in the static crystal's bands, which is crude at 10²¹ per cm³. Phonon drag and polarons are left out, and whether the crystal can be so doped or so heated isn't calculated.", "The remaining notes are on the crystal's structure and ground state.", "With spin–orbit coupling a gap in r²SCAN is usually too narrow, so it needn't be nearer the real one than the gap without."], "caution": "Some of these results are doubtful; see the notes after them.", "structure": {"cell": {"a": 10.407, "c": 9.354}, "sites": [["Bi", "18f", 0.0472, 0.2387, 0.6599], ["Mo", "3a", 0, 0, 0], ["O", "18f", 0.0412, 0.1694, 0.8837], ["O", "18f", 0.0397, 0.2001, 0.3861]], "relaxed_in": "r²SCAN", "starting_structure": "a calculated one from the Alexandria database"}, "values": {"net_doping_per_cm3": [1e+18, 1e+19, 1e+20, 1e+21], "seebeck_coefficient_microvolt_per_K": {"300 K": [-538, -346, -193, -96], "600 K": [-699, -502, -311, -144], "900 K": [-756, -557, -361, -172]}, "seebeck_coefficient_with_scattering_by_density_of_states_microvolt_per_K": {"300 K": [-424, -230, -63, -23], "600 K": [-567, -370, -184, -77], "900 K": [-656, -459, -266, -117]}, "seebeck_coefficient_by_axis_microvolt_per_K": {"a": {"300 K": [-554, -363, -218, -114], "600 K": [-724, -527, -335, -158], "900 K": [-771, -573, -376, -182]}, "c": {"300 K": [-521, -328, -166, -58], "600 K": [-659, -462, -271, -110], "900 K": [-722, -524, -329, -148]}}, "conductivity_over_relaxation_time_1e18_per_ohm_m_s": {"300 K": [0.026, 0.25, 2.2, 15], "600 K": [0.016, 0.16, 1.6, 13], "900 K": [0.013, 0.13, 1.3, 11]}, "conductivity_over_relaxation_time_by_axis_1e18_per_ohm_m_s": {"a": {"300 K": [0.019, 0.19, 1.7, 15], "600 K": [0.015, 0.15, 1.5, 13], "900 K": [0.013, 0.13, 1.3, 12]}, "c": {"300 K": [0.039, 0.38, 3.2, 14], "600 K": [0.019, 0.19, 1.8, 11], "900 K": [0.013, 0.13, 1.2, 9.3]}}, "undoped_seebeck_coefficient_microvolt_per_K": {"900 K": 132}, "undoped_seebeck_coefficient_with_scattering_by_density_of_states_microvolt_per_K": {"900 K": 219}, "undoped_seebeck_coefficient_by_axis_microvolt_per_K": {"a": {"900 K": 269}, "c": {"900 K": -358}}, "undoped_conductivity_over_relaxation_time_1e18_per_ohm_m_s": {"900 K": 9.7e-05}, "undoped_conductivity_over_relaxation_time_by_axis_1e18_per_ohm_m_s": {"a": {"900 K": 0.00011}, "c": {"900 K": 6.4e-05}}, "undoped_carriers_of_each_sign_per_cm3": {"900 K": 3300000000000000.0}, "fermi_level_above_the_conduction_band_bottom_eV": {"300 K": [-0.09, -0.03, 0.05, 0.15], "600 K": [-0.27, -0.15, -0.03, 0.12], "900 K": [-0.48, -0.3, -0.12, 0.08]}, "conductivity_mass_in_electron_masses": {"300 K": [1.1, 1.1, 1.3, 1.9], "600 K": [1.7, 1.7, 1.8, 2.2], "900 K": [2.2, 2.2, 2.2, 2.5]}, "seebeck_mass_in_electron_masses": {"300 K": [1.4, 1.5, 2.0, 3.4], "600 K": [2.5, 2.5, 2.6, 2.9], "900 K": [2.5, 2.5, 2.6, 2.5]}, "highest_power_factor_over_relaxation_time_1e10_W_per_m_K2_s": {"300 K": 14, "600 K": 27, "900 K": 33}, "doping_at_that_power_factor_per_cm3": {"300 K": 8e+20, "600 K": 8e+20, "900 K": 9e+20}, "seebeck_coefficient_at_that_power_factor_microvolt_per_K": {"300 K": -107, "600 K": -162, "900 K": -182}, "gap_of_these_bands_eV": 1.82}, "ground_state": {"method": "r²SCAN", "program": "dft", "energy_above_hull_meV_per_atom": 31, "magnetic_order": "none"}, "notes_on_the_results": {"notes": ["The bands have a gap of 1.82 eV, against a gap of 2.02 eV without spin–orbit coupling.", "Within 0.3 eV of their bottom, the conduction bands have minima at Γ (one valley) and at the zone-boundary point k = (0.5, 0, 0.5) (3 valleys, 0.08 eV higher). Here k is in the reciprocal axes of the conventional cell. Valleys with a barrier of under 15 meV between them count as one.", "The undoped values hang on the gap, and the coefficient above all on the assumption that electrons and holes have the same relaxation time. At 900 K they hold only for a perfect crystal, since a real one's defects can outnumber so few carriers. At 900 K the coefficient can be tens of μV/K off, since the sums count no state over 18 kT from the Fermi level. At 300 and 600 K the gap is too wide for the sums to give them.", "The remaining notes are on the crystal's structure and ground state.", "Without spin–orbit coupling, a wide gap in r²SCAN of an oxide of Bi is typically within about 10% of the measured edge of absorption."]}, "run_times": {"this_property": ["r²SCAN+SOC single point with band energies, 2 runs (19 atoms, 54 k-points): 20 s (bands at 30 k-points) and 55 s (bands at 121 k-points) on 16 vCPUs (AMD EPYC).", "BoltzTraP2, band interpolation and Boltzmann transport (19 atoms, 10 bands, 111 irreducible k-points): 3 s on 4 vCPUs (AMD EPYC).", "BoltzTraP2, band interpolation and search for valleys (19 atoms, 10 bands, 111 irreducible k-points): 2 s on 4 vCPUs (AMD EPYC).", "Together these used 20 vCPU-minutes."]}}